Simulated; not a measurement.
{"formula": "AuSb4", "space_group": "P2_1/c", "property": "orbital make-up of the electronic states", "method": {"name": "r²SCAN+rVV10, with Löwdin's projections of the states", "program": "our DFT code", "known_error": "In our tests on 61 crystals, our DFT code and VASP agreed within 0.05 eV on a centre and 1 point on a share nine times in ten, but another choice of orbitals often changes a share by 10 to 60% of itself, and typically moves a centre by 0.1 eV, or by 0.3 for an early metal's d and 0.7 for a metal's p."}, "notes": ["Our DFT code projects the states on free atoms' orbitals, made orthogonal by Löwdin's method, and our own script averages over energy, so counts and shares are approximate.", "A shell's centre is the mean energy of the middle 80% of its filled states, over all its element's atoms, and its marks are the means around their 10% and 90% points. Its count includes its share of the bonds, so a formally empty shell has one too.", "Energies are from the Fermi level, and states are counted down to −12 eV, or −17 for Sb 5s and Sb 5p. A shell may have gaps between its marks, so its centre is a mean and needn't be a level. Weight in a distant band can pull a mark far out, and the centre too.", "Densities of states are of both spins, and are converged to about 5%, except beside narrow peaks and in dips. Those at the Fermi level are averaged over about 0.1 eV, so beside a steep edge they take in its tail.", "The rest of the states lies in shells that aren't named, such as most elements' outer s, or in no orbital, as between the atoms. Most metals' empty p shells aren't projected on, so their neighbours' counts and shares take in part of that weight.", "These states are calculated without spin–orbit coupling, which would split Au 5d and Sb 5p."], "structure": {"cell": {"a": 6.039, "b": 6.005, "c": 7.967, "beta": 101.01}, "sites": [["Au", "2a", 0, 0, 0], ["Sb", "4e", 0.2056, 0.1874, 0.75], ["Sb", "4e", 0.362, 0.6705, 0.0616]], "relaxed_in": "r²SCAN+rVV10", "starting_structure": "a calculated one from the Alexandria database"}, "values": {"filled_shells": {"Au 5d": {"electrons_per_atom": 9.6, "centre_eV": -5.19, "lower_mark_eV": -6.2, "upper_mark_eV": -3.7}, "Sb 5s": {"electrons_per_atom": 1.8, "centre_eV": -9.46, "lower_mark_eV": -12.0, "upper_mark_eV": -3.6}, "Sb 5p": {"electrons_per_atom": 3.2, "centre_eV": -3.44, "lower_mark_eV": -7.7, "upper_mark_eV": -1.0}}, "states_at_the_fermi_level_per_eV_per_atom": 0.37, "mean_states_per_eV_per_atom_in_ranges_from_the_fermi_level": {"−1.5 to 0 eV": 0.36, "−0.3 to 0 eV": 0.33, "0 to 0.3 eV": 0.37, "0 to 1.5 eV": 0.46}, "shares_at_the_fermi_level_percent": {"Sb 5p": 73, "Sb 5s": 12, "Au 5d": 8, "the rest": 7}, "states_at_the_fermi_level_per_eV_per_atom_of_its_element": {"Au 5d": 0.15, "Sb 5s": 0.056, "Sb 5p": 0.34}}, "ground_state": {"method": "r²SCAN+rVV10", "program": "our DFT code", "energy_above_hull_meV_per_atom": 80, "magnetic_order": "none"}, "notes_on_the_results": {"notes": ["Within 1.5 eV of the Fermi level the density of states, per eV and atom and averaged over about 0.1 eV, is highest (0.62) at the upper end of that range. Within 1.5 eV of the Fermi level it is lowest (0.32) at −0.55 eV."]}, "run_times": {"this_property": ["Our DFT code, r²SCAN+rVV10 single point with density of states (10 atoms, 180 k-points, 1,089-point k-mesh for the density of states): 69 s on 16 vCPUs (AMD EPYC)."]}}